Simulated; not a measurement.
{"formula": "RhGeO4", "space_group": "I4_1md", "property": "plasma frequency and Fermi velocity", "method": {"name": "r²SCAN", "program": "The DFT code and BoltzTraP2 26.3.1", "known_error": "In our tests on 28 metals, its plasma frequencies missed the measured ones by 13% in the median and were mostly too high, most of all in the magnets Fe and FeSn, at 1.7 and 2.6 times the measured."}, "notes": ["BoltzTraP2 interpolated the bands from 405 irreducible k-points. The sums over the Fermi surface are at 300 K, without spin–orbit coupling. The plasma frequency is Drude's, unscreened. All electrons are taken to have one mean free path λ, which isn't calculated. Correlations that make electrons heavier are left out.", "These are the figures of the magnetic order that is given, and can change much with that order.", "The remaining notes are on the crystal's structure and ground state.", "Without a U, r²SCAN can turn an insulating oxide or halide with moments into a metal.", "r²SCAN can give a metal moments that are too large, or that the real one lacks, and can choose the wrong order."], "caution": "Some of these results are doubtful; see the notes after them.", "structure": {"cell": {"a": 6.287, "c": 5.997}, "sites": [["Rh", "4a", 0, 0, 0], ["Ge", "4a", 0, 0, 0.4975], ["O", "8b", 0, 0.3038, 0.513], ["O", "8b", 0, 0.3075, 0.9923]], "relaxed_in": "r²SCAN", "starting_structure": "a calculated one from the Alexandria database"}, "values": {"plasma_frequency_eV": 0.95, "rms_fermi_velocity_1e5_m_per_s": 1.55, "resistivity_times_mean_free_path_1e-16_ohm_m2": 109, "lowest_plasma_frequency_eV": 0.7, "highest_plasma_frequency_eV": 1.05, "resistivity_times_mean_free_path_along_best_axis_1e-16_ohm_m2": 91.4, "resistivity_times_mean_free_path_along_worst_axis_1e-16_ohm_m2": 177, "spin_polarisation_of_current_percent": -99}, "ground_state": {"method": "r²SCAN", "program": "dft", "energy_above_hull_meV_per_atom": 23, "magnetic_order": "ferromagnetic"}, "notes_on_the_results": {"notes": ["The plasma frequency is 1.05 eV in the ab plane and 0.70 along c, with a root mean square of 0.95.", "The resistivity times λ is 91.4 × 10⁻¹⁶ Ω m² in the ab plane and 177 along c, with a harmonic mean of 109.", "The mean plasma frequency is 0.07 eV for the majority spin and 0.95 eV for the minority spin, which add in squares. In these sums the two spins have 0.01 and 0.14 states per eV and atom, with root-mean-square velocities of 0.58 and 1.58 × 10⁵ m/s. With one relaxation time, the current's spin polarisation is 99%, in favour of the minority spin.", "In this method it has few carriers, whose number rests on a slight overlap of the bands, so these figures are only rough.", "The remaining notes are on the crystal's structure and ground state.", "The ground state leaves out spin–orbit coupling, which is strong on Rh, and can change or remove the moments, and with them the order and any gap."]}, "run_times": {"this_property": ["r²SCAN single point with band energies, 5 runs (12 atoms, 768 k-points, spin-polarised): from 17 s (bands at 75 k-points) to 39 s (bands at 405 k-points) on 16 vCPUs (AMD EPYC), summing to 2.5 min.", "BoltzTraP2, band interpolation and Boltzmann transport, 3 runs (12 atoms): from 4 s (5 bands, 75 irreducible k-points) to 4 s (5 bands, 405 irreducible k-points) on 4 vCPUs (AMD EPYC), summing to 12 s.", "Together these used 41 vCPU-minutes."]}}